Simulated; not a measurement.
{"formula": "Zr6GaSn", "space_group": "Pm-3", "property": "orbital make-up of the electronic states", "method": {"name": "r²SCAN, with Löwdin's projections of the states", "program": "our DFT code", "known_error": "In our tests on 61 crystals, our DFT code and VASP agreed within 0.05 eV on a centre and 1 point on a share nine times in ten, but another choice of orbitals often changes a share by 10 to 60% of itself, and typically moves a centre by 0.1 eV, or by 0.3 for an early metal's d and 0.7 for a metal's p."}, "notes": ["Our DFT code projects the states on free atoms' orbitals, made orthogonal by Löwdin's method, and our own script averages over energy, so counts and shares are approximate.", "A shell's centre is the mean energy of the middle 80% of its filled states, over all its element's atoms, and its marks are the means around their 10% and 90% points. Its count includes its share of the bonds, so a formally empty shell has one too.", "Energies are from the Fermi level, and states are counted down to −17 eV. A shell may have gaps between its marks, so its centre is a mean and needn't be a level. Weight in a distant band can pull a mark far out, and the centre too.", "Densities of states are of both spins, and are converged to about 5%, except beside narrow peaks and in dips. Those at the Fermi level are averaged over about 0.1 eV, so beside a steep edge they take in its tail.", "The rest of the states lies in shells that aren't named, such as most elements' outer s, or in no orbital, as between the atoms. Most metals' empty p shells aren't projected on, so their neighbours' counts and shares take in part of that weight.", "These states are calculated without spin–orbit coupling, which would split Sn 5p."], "caution": "The crystal's structure or ground state is in some doubt; see the notes after the results.", "structure": {"cell": {"a": 5.57}, "sites": [["Zr", "6f", 0.2459, 0, 0.5], ["Ga", "1a", 0, 0, 0], ["Sn", "1b", 0.5, 0.5, 0.5]], "relaxed_in": "r²SCAN", "starting_structure": "a calculated one from the Alexandria database"}, "values": {"filled_shells": {"Zr 4d": {"electrons_per_atom": 3.1, "centre_eV": -1.5, "lower_mark_eV": -3.7, "upper_mark_eV": -0.3}, "Ga 4s": {"electrons_per_atom": 1.2, "centre_eV": -6.71, "lower_mark_eV": -6.9, "upper_mark_eV": -4.8}, "Ga 4p": {"electrons_per_atom": 2.6, "centre_eV": -2.2, "lower_mark_eV": -3.9, "upper_mark_eV": -0.9}, "Sn 5s": {"electrons_per_atom": 1.3, "centre_eV": -8.22, "lower_mark_eV": -8.6, "upper_mark_eV": -6.1}, "Sn 5p": {"electrons_per_atom": 3.0, "centre_eV": -3.0, "lower_mark_eV": -4.1, "upper_mark_eV": -1.3}}, "states_at_the_fermi_level_per_eV_per_atom": 0.89, "mean_states_per_eV_per_atom_in_ranges_from_the_fermi_level": {"−1.5 to 0 eV": 1.05, "−0.3 to 0 eV": 0.96, "0 to 0.3 eV": 1.09, "0 to 1.5 eV": 0.86}, "shares_at_the_fermi_level_percent": {"Zr 4d": 83, "Sn 5p": 4, "Ga 4p": 3, "Sn 5s": 1, "the rest": 8}, "states_at_the_fermi_level_per_eV_per_atom_of_its_element": {"Zr 4d": 0.99, "Ga 4s": 0.032, "Ga 4p": 0.23, "Sn 5s": 0.036, "Sn 5p": 0.29}}, "ground_state": {"method": "r²SCAN", "program": "our DFT code", "energy_above_hull_meV_per_atom": 66, "magnetic_order": "ferromagnetic"}, "notes_on_the_results": {"notes": ["Within 1.5 eV of the Fermi level the density of states, per eV and atom and averaged over about 0.1 eV, is highest (1.55) at +0.55 eV. It stays above half of that from −0.53 to +0.78 eV. Within 1.5 eV of the Fermi level it is lowest (0.29) at +1.15 eV.", "The remaining notes are on the crystal's structure and ground state.", "DFT often gives a metal weak moments that the real one lacks, so this one's may not be real."]}, "run_times": {"this_property": ["Our DFT code, r²SCAN single point with density of states (8 atoms, 7×7×7 k-mesh, 12×12×12 k-mesh for the density of states, spin-polarised): 22 s on 16 vCPUs (AMD EPYC)."]}}